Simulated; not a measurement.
{"material": "amorphous Ga₀.₆Ta₀.₄O₁.₉ on monolayer MoSe₂", "family": "amorphous insulators on monolayer channels", "design": {"channel": "MoSe2", "host": "Ga", "guest": "Ta", "share": 0.4, "nitrogen": 0}, "what": "one periodic stack of amorphous Ga₀.₆Ta₀.₄O₁.₉ and monolayer MoSe₂, with two interfaces", "formula": "Ga26Mo12Ta18H8O88Se24", "method": "A stack is periodic, with one perfect trigonal prismatic sheet of 12 formula units between the two faces of a film of the insulator. The film was melted and quenched alone by the learned potential PET-MAD, with every mass set to 25 u, and four hydrogens on each face, which extra anions balance (two H₂O in an oxide). Restraints kept it within 21 Å, the anions apart, and each hydrogen on an anion near its face. That potential, with D3's dispersion, laid the sheet on the film and set the stack's height. Then r²SCAN+rVV10 relaxed its atoms for up to about eight steps at Γ, and r²SCAN at one other k-point lined up the sheet and the film's middle by the potentials at their atoms. The insulator's edges are medians over 6 cells of the glass alone, which PET-MAD quenched and r²SCAN relaxed. They are from PBE0 with 1/ε∞ of exact exchange, in one snapshot of PET-MAD's zero-point and 300 K vibrations. The sheet is cut from the 2H crystal, as r²SCAN+rVV10 relaxes that. Its edges are the free sheet's in HSE06, each moved as spin–orbit coupling moves r²SCAN's. The code is our DFT code, but for the crystal, the spin–orbit shifts and the glass's ε∞, which are VASP's.", "check_against_measurements": {"summary": "This method failed its check, against 20 barriers for holes by photoemission on MoS₂ and WS₂ of one or more layers. A change of insulator was 1.31 eV off (root mean square), where 0.5 was allowed and predicting no change gives 1.28. The values were 1.0 eV off, and the worst, one each of TiO₂ and ZnO, 2.5 eV. Three changes of channel on silica were 0.95 eV off, against 0.57. Six conduction edges by internal photoemission were from 0.4 eV too low to 1.4 eV too high. These figures are from before hydrogen was tethered to the anions in the melt. The channel's gap, which the barrier for electrons subtracts, is unchecked, as are the density, the permittivity and the bonds.", "properties": {}}, "caveats": ["The barriers rest on the dipoles of the film's faces, which the potential and the assumed amount of hydrogen set, and the standard errors leave that out. The potential feels no long-range field, and nothing keeps a film unpolarised. So a stack's barriers are for the film's middle, between faces whose own can differ by 2 eV. An insulator that is grown on a sheet may meet it quite differently, and its screening of the sheet's gap isn't included.", "A stack has a gap if r²SCAN gives it over 0.3 eV at its one k-point. The others are averaged in, and the mean is unsound if they are the majority.", "By our own rule, a cell is partly crystallised if its cations' strongest Bragg peak is over half a perfect crystal's. Glassy ones have 0.15 to 0.4 of it, and some lie between.", "The hybrid's gaps of these glasses can miss those of real films by about 2 eV either way. Silica's is 9.9 eV against a measured 8.9 (Afanas'ev and Stesmans, 2000).", "The quick quench leaves defects in some films, such as molecules of water, or silicon with under four anions."], "this_stack": {"electron_barrier_ev": 0.985, "hole_barrier_ev": 3.107, "r2scan_gap_at_one_k_point_ev": 1.999}, "mean_of_all_stacks": {"electron_barrier_ev": 0.911, "hole_barrier_ev": 3.182, "percent_with_a_gap": 100.0}, "partly_crystallised": false, "strongest_bragg_peak_of_the_cations": 0.397, "closest_pair_across_without_hydrogen": {"atoms": "Se–O", "angstrom": 3.06}, "hydrogens_on_no_anion": 0, "oxygens_with_two_or_more_hydrogens": 1, "quench_ps": 14.7, "structure_from_learned_potential": {"lattice_angstrom": [[11.46, 0.0, 0.0], [-5.73, 9.924, 0.0], [0.0, 0.0, 25.309]], "sites_fractional": [["Mo", 0.1774, 0.6723, 0.0621], ["Se", 0.8431, 0.3379, 0.9979], ["Se", 0.8434, 0.3376, 0.1277], ["Mo", 0.3447, 0.0058, 0.0619], ["Se", 0.011, 0.6715, 0.9965], ["Se", 0.0099, 0.6728, 0.1271], ["Mo", 0.1781, 0.1725, 0.0621], ["Se", 0.8436, 0.8382, 0.9965], ["Se", 0.8461, 0.8402, 0.1274], ["Mo", 0.3446, 0.5048, 0.0634], ["Se", 0.0116, 0.1724, 0.9966], ["Se", 0.0109, 0.1718, 0.1277], ["Mo", 0.5119, 0.8388, 0.0622], ["Se", 0.179, 0.5054, 0.9975], ["Se", 0.1767, 0.5052, 0.128], ["Mo", 0.5125, 0.3386, 0.0633], ["Se", 0.1783, 0.0064, 0.9962], ["Se", 0.178, 0.0061, 0.1269], ["Mo", 0.6792, 0.6721, 0.0631], ["Se", 0.347, 0.3398, 0.9982], ["Se", 0.3442, 0.3378, 0.1285], ["Mo", 0.8446, 0.0053, 0.0619], ["Se", 0.5112, 0.67, 0.9984], ["Se", 0.5118, 0.6727, 0.1281], ["Mo", 0.6769, 0.1703, 0.0626], ["Se", 0.3443, 0.8381, 0.9965], ["Se", 0.3461, 0.8405, 0.1266], ["Mo", 0.8441, 0.5053, 0.0626], ["Se", 0.5116, 0.1726, 0.9971], ["Se", 0.5108, 0.1706, 0.1281], ["Mo", 0.0113, 0.8393, 0.0616], ["Se", 0.6778, 0.5055, 0.9974], ["Se", 0.6788, 0.5055, 0.1284], ["Mo", 0.0106, 0.3382, 0.0626], ["Se", 0.6775, 0.0045, 0.9965], ["Se", 0.6783, 0.0046, 0.1277], ["O", 0.2123, 0.9367, 0.3971], ["Ga", 0.8594, 0.3603, 0.4093], ["O", 0.5045, 0.2545, 0.4983], ["O", 0.7497, 0.7475, 0.8158], ["Ta", 0.467, 0.5458, 0.7025], ["Ga", 0.0093, 0.5799, 0.4753], ["Ta", 0.623, 0.0744, 0.3275], ["O", 0.0905, 0.9327, 0.6464], ["O", 0.7294, 0.9662, 0.3553], ["Ga", 0.1307, 0.1998, 0.3375], ["O", 0.9439, 0.8897, 0.5568], ["Ta", 0.3588, 0.0585, 0.7237], ["Ta", 0.5782, 0.1174, 0.4732], ["O", 0.9741, 0.5541, 0.5508], ["O", 0.9324, 0.3329, 0.6008], ["O", 0.2584, 0.109, 0.3142], ["O", 0.6989, 0.8756, 0.7436], ["Ga", 0.7681, 0.7823, 0.5804], ["O", 0.1679, 0.6664, 0.7463], ["Ga", 0.799, 0.5185, 0.5657], ["Ga", 0.6823, 0.494, 0.6632], ["O", 0.1448, 0.4541, 0.8059], ["O", 0.6568, 0.376, 0.6011], ["O", 0.2521, 0.1379, 0.7163], ["O", 0.7057, 0.5981, 0.4142], ["O", 0.701, 0.2978, 0.4485], ["Ta", 0.1254, 0.9954, 0.5721], ["O", 0.2573, 0.4819, 0.4534], ["O", 0.0354, 0.4557, 0.6898], ["O", 0.1689, 0.7054, 0.8605], ["O", 0.8005, 0.1879, 0.7479], ["O", 0.5244, 0.1618, 0.3063], ["O", 0.1573, 0.1632, 0.5896], ["O", 0.7468, 0.5312, 0.4994], ["O", 0.3006, 0.3438, 0.3458], ["O", 0.479, 0.3887, 0.2692], ["Ga", 0.8269, 0.6003, 0.3644], ["O", 0.4967, 0.6188, 0.7717], ["Ta", 0.1111, 0.8953, 0.3296], ["O", 0.6587, 0.0022, 0.4923], ["O", 0.5129, 0.3272, 0.3875], ["Ta", 0.8189, 0.7782, 0.7493], ["O", 0.5012, 0.4107, 0.6793], ["O", 0.0161, 0.1716, 0.6604], ["O", 0.2646, 0.5367, 0.2674], ["O", 0.5085, 0.7632, 0.424], ["Ga", 0.0881, 0.3253, 0.4509], ["Ta", 0.0611, 0.5129, 0.6166], ["O", 0.5421, 0.1771, 0.721], ["O", 0.1938, 0.7133, 0.2328], ["O", 0.1716, 0.0205, 0.4956], ["Ta", 0.3228, 0.4523, 0.5275], ["O", 0.69, 0.6422, 0.7049], ["O", 0.0247, 0.0144, 0.3425], ["Ta", 0.1488, 0.5861, 0.3013], ["Ta", 0.6938, 0.0395, 0.5854], ["O", 0.4352, 0.8107, 0.8016], ["O", 0.1825, 0.4406, 0.5907], ["Ga", 0.3983, 0.9876, 0.5679], ["Ta", 0.5874, 0.4165, 0.4536], ["O", 0.5388, 0.6345, 0.324], ["O", 0.7353, 0.5049, 0.3086], ["Ga", 0.6574, 0.8485, 0.4704], ["Ga", 0.3175, 0.6551, 0.4313], ["O", 0.6939, 0.6849, 0.2275], ["O", 0.32, 0.9243, 0.6741], ["Ga", 0.2646, 0.7892, 0.8011], ["O", 0.9154, 0.5402, 0.4072], ["Ga", 0.1645, 0.8053, 0.6401], ["O", 0.2367, 0.6801, 0.6194], ["O", 0.8748, 0.1123, 0.5568], ["O", 0.6007, 0.1323, 0.551], ["Ga", 0.4076, 0.7194, 0.601], ["O", 0.9868, 0.1522, 0.8151], ["Ga", 0.6301, 0.5628, 0.2795], ["Ga", 0.5657, 0.7975, 0.3521], ["O", 0.7713, 0.6351, 0.6081], ["O", 0.198, 0.7039, 0.4615], ["Ta", 0.829, 0.0565, 0.7752], ["O", 0.8028, 0.2385, 0.3565], ["Ga", 0.891, 0.005, 0.386], ["O", 0.7003, 0.8835, 0.6052], ["O", 0.5388, 0.7181, 0.882], ["O", 0.9925, 0.459, 0.2535], ["Ga", 0.0824, 0.0674, 0.6896], ["O", 0.7111, 0.9807, 0.8317], ["O", 0.2013, 0.8648, 0.5661], ["Ta", 0.1942, 0.8853, 0.4664], ["Ga", 0.0598, 0.5355, 0.8418], ["O", 0.9978, 0.7496, 0.4725], ["O", 0.0349, 0.2282, 0.2845], ["O", 0.2248, 0.3166, 0.8912], ["O", 0.1428, 0.7424, 0.3256], ["O", 0.0382, 0.4335, 0.3468], ["O", 0.5081, 0.8937, 0.3109], ["Ga", 0.9678, 0.5772, 0.7235], ["Ga", 0.4842, 0.2832, 0.5726], ["O", 0.2961, 0.6261, 0.3589], ["O", 0.6885, 0.7339, 0.5131], ["O", 0.9783, 0.3957, 0.464], ["O", 0.9372, 0.7771, 0.3503], ["O", 0.3569, 0.1127, 0.591], ["O", 0.0249, 0.1926, 0.4005], ["O", 0.1112, 0.886, 0.2524], ["Ta", 0.0352, 0.239, 0.591], ["Ga", 0.8172, 0.7215, 0.4682], ["Ta", 0.4332, 0.2589, 0.321], ["Ta", 0.9214, 0.2966, 0.2914], ["O", 0.1373, 0.2876, 0.5151], ["Ga", 0.7192, 0.2458, 0.7004], ["Ga", 0.3541, 0.5152, 0.3235], ["O", 0.5619, 0.0606, 0.4012], ["O", 0.4621, 0.4594, 0.4754], ["O", 0.2802, 0.449, 0.7094], ["O", 0.9444, 0.9752, 0.7383], ["Ga", 0.0947, 0.3048, 0.8487], ["O", 0.7496, 0.1544, 0.2671], ["O", 0.4874, 0.9004, 0.5878], ["O", 0.0098, 0.6432, 0.65], ["O", 0.4077, 0.3916, 0.5719], ["Ta", 0.5807, 0.7875, 0.8109], ["O", 0.7087, 0.1291, 0.6464], ["O", 0.3975, 0.6378, 0.5369], ["O", 0.7871, 0.4337, 0.6978], ["O", 0.3031, 0.9613, 0.7856], ["O", 0.9169, 0.4928, 0.7953], ["O", 0.9419, 0.7183, 0.746], ["O", 0.482, 0.663, 0.6496], ["O", 0.9934, 0.379, 0.8841], ["O", 0.3874, 0.9756, 0.4885], ["O", 0.8237, 0.8834, 0.4393], ["Ga", 0.1774, 0.5093, 0.7372], ["H", 0.1606, 0.7788, 0.2332], ["H", 0.6502, 0.7379, 0.2289], ["H", 0.1343, 0.9621, 0.2298], ["H", 0.1844, 0.6753, 0.1979], ["H", 0.8519, 0.5162, 0.8078], ["H", 0.9638, 0.3672, 0.9204], ["H", 0.4621, 0.7176, 0.8976], ["H", 0.3084, 0.3958, 0.8823]]}, "structure_after_r2scan": {"lattice_angstrom": [[11.46, 0.0, 0.0], [-5.73, 9.924, 0.0], [0.0, 0.0, 25.309]], "sites_fractional": [["Mo", 0.1756, 0.7123, 0.0642], ["Se", 0.8407, 0.3774, 0.9988], ["Se", 0.8412, 0.3775, 0.13], ["Mo", 0.3423, 0.0454, 0.0643], ["Se", 0.0092, 0.7122, 0.9984], ["Se", 0.0077, 0.7112, 0.1298], ["Mo", 0.1763, 0.2128, 0.0649], ["Se", 0.8413, 0.8774, 0.9988], ["Se", 0.8429, 0.8787, 0.1305], ["Mo", 0.3431, 0.5445, 0.0655], ["Se", 0.009, 0.21, 0.9991], ["Se", 0.0081, 0.2114, 0.1304], ["Mo", 0.509, 0.8789, 0.0651], ["Se", 0.177, 0.5452, 0.9992], ["Se", 0.1742, 0.5429, 0.1292], ["Mo", 0.5093, 0.378, 0.0649], ["Se", 0.1755, 0.0461, 0.9988], ["Se", 0.1756, 0.0454, 0.1301], ["Mo", 0.6763, 0.7113, 0.0652], ["Se", 0.3437, 0.3793, 0.9997], ["Se", 0.3432, 0.378, 0.1312], ["Mo", 0.8417, 0.0442, 0.0647], ["Se", 0.5089, 0.7118, 0.0007], ["Se", 0.5097, 0.7122, 0.1311], ["Mo", 0.6749, 0.2105, 0.0645], ["Se", 0.3427, 0.8787, 0.9987], ["Se", 0.3426, 0.8801, 0.1299], ["Mo", 0.8422, 0.5447, 0.0641], ["Se", 0.5087, 0.2117, 0.9988], ["Se", 0.509, 0.211, 0.1305], ["Mo", 0.0086, 0.8784, 0.0644], ["Se", 0.6751, 0.5452, 0.9988], ["Se", 0.6763, 0.5435, 0.1302], ["Mo", 0.0075, 0.377, 0.0643], ["Se", 0.675, 0.0439, 0.9988], ["Se", 0.6758, 0.0451, 0.1306], ["O", 0.2147, 0.9296, 0.3963], ["Ga", 0.8625, 0.3525, 0.4084], ["O", 0.5066, 0.2475, 0.4979], ["O", 0.7515, 0.7348, 0.814], ["Ta", 0.4646, 0.5313, 0.7005], ["Ga", 0.0102, 0.5719, 0.4748], ["Ta", 0.6228, 0.068, 0.327], ["O", 0.0868, 0.9199, 0.6448], ["O", 0.7302, 0.9592, 0.3554], ["Ga", 0.1346, 0.1907, 0.3366], ["O", 0.9395, 0.8762, 0.5548], ["Ta", 0.3587, 0.0469, 0.7225], ["Ta", 0.5796, 0.1114, 0.4729], ["O", 0.9754, 0.546, 0.5503], ["O", 0.9338, 0.3242, 0.5993], ["O", 0.2599, 0.1055, 0.3151], ["O", 0.6959, 0.8598, 0.7429], ["Ga", 0.7642, 0.7701, 0.58], ["O", 0.1681, 0.6541, 0.746], ["Ga", 0.8002, 0.5097, 0.5653], ["Ga", 0.6817, 0.4823, 0.6628], ["O", 0.148, 0.4416, 0.8054], ["O", 0.6576, 0.3666, 0.6004], ["O", 0.2501, 0.1244, 0.7159], ["O", 0.7079, 0.5916, 0.4143], ["O", 0.7041, 0.2916, 0.4482], ["Ta", 0.1211, 0.9822, 0.5704], ["O", 0.2595, 0.474, 0.4522], ["O", 0.0358, 0.4448, 0.6889], ["O", 0.163, 0.6908, 0.8597], ["O", 0.7963, 0.1738, 0.7468], ["O", 0.5247, 0.156, 0.3063], ["O", 0.1553, 0.1505, 0.5875], ["O", 0.748, 0.5246, 0.4995], ["O", 0.3024, 0.3386, 0.3459], ["O", 0.4823, 0.3875, 0.269], ["Ga", 0.8289, 0.5933, 0.3644], ["O", 0.494, 0.6063, 0.7689], ["Ta", 0.1111, 0.8879, 0.3294], ["O", 0.6606, 0.9961, 0.4918], ["O", 0.5149, 0.3209, 0.3869], ["Ta", 0.819, 0.7655, 0.7477], ["O", 0.4995, 0.3956, 0.6784], ["O", 0.0183, 0.1624, 0.6588], ["O", 0.2645, 0.5291, 0.2679], ["O", 0.5097, 0.7569, 0.4238], ["Ga", 0.0904, 0.3178, 0.4498], ["Ta", 0.0621, 0.5035, 0.616], ["O", 0.5418, 0.1667, 0.719], ["O", 0.1965, 0.7066, 0.2339], ["O", 0.1699, 0.0107, 0.4944], ["Ta", 0.3245, 0.4442, 0.5262], ["O", 0.6877, 0.6278, 0.7043], ["O", 0.0248, 0.0052, 0.3419], ["Ta", 0.1476, 0.5778, 0.3012], ["Ta", 0.6946, 0.0305, 0.5835], ["O", 0.4311, 0.7924, 0.805], ["O", 0.1831, 0.4316, 0.5903], ["Ga", 0.3982, 0.9789, 0.5674], ["Ta", 0.5903, 0.41, 0.4531], ["O", 0.5391, 0.6284, 0.3245], ["O", 0.7357, 0.4976, 0.3089], ["Ga", 0.6585, 0.8414, 0.4698], ["Ga", 0.3196, 0.6484, 0.4315], ["O", 0.7124, 0.696, 0.2336], ["O", 0.3197, 0.915, 0.672], ["Ga", 0.2629, 0.776, 0.8016], ["O", 0.9167, 0.5318, 0.4071], ["Ga", 0.1638, 0.7949, 0.6388], ["O", 0.238, 0.6713, 0.6186], ["O", 0.8757, 0.1033, 0.5558], ["O", 0.5995, 0.123, 0.551], ["Ga", 0.409, 0.7105, 0.6002], ["O", 0.9834, 0.1396, 0.8132], ["Ga", 0.634, 0.5607, 0.2797], ["Ga", 0.5675, 0.7916, 0.3517], ["O", 0.7703, 0.6249, 0.6077], ["O", 0.1993, 0.6959, 0.4617], ["Ta", 0.826, 0.0426, 0.7737], ["O", 0.8033, 0.2277, 0.3566], ["Ga", 0.8923, 0.9976, 0.3855], ["O", 0.698, 0.8731, 0.6039], ["O", 0.5458, 0.6904, 0.8796], ["O", 0.9933, 0.4508, 0.2543], ["Ga", 0.0823, 0.0565, 0.6882], ["O", 0.7072, 0.965, 0.8302], ["O", 0.2009, 0.8557, 0.5649], ["Ta", 0.1957, 0.8771, 0.4656], ["Ga", 0.0597, 0.5198, 0.842], ["O", 0.9996, 0.7412, 0.4719], ["O", 0.0369, 0.2197, 0.2847], ["O", 0.222, 0.2903, 0.8883], ["O", 0.1392, 0.7323, 0.3263], ["O", 0.037, 0.4231, 0.3473], ["O", 0.5089, 0.8871, 0.3108], ["Ga", 0.9685, 0.5659, 0.7231], ["Ga", 0.4841, 0.2744, 0.5723], ["O", 0.2956, 0.6203, 0.3592], ["O", 0.6862, 0.7245, 0.5123], ["O", 0.9807, 0.388, 0.4636], ["O", 0.9379, 0.7706, 0.3517], ["O", 0.3567, 0.1039, 0.5902], ["O", 0.0277, 0.1841, 0.4001], ["O", 0.116, 0.8814, 0.2526], ["Ta", 0.037, 0.2309, 0.5897], ["Ga", 0.8192, 0.7157, 0.4684], ["Ta", 0.436, 0.2562, 0.3202], ["Ta", 0.9227, 0.287, 0.2915], ["O", 0.1394, 0.2804, 0.5144], ["Ga", 0.7184, 0.2344, 0.6988], ["Ga", 0.355, 0.5096, 0.3237], ["O", 0.5622, 0.0531, 0.4012], ["O", 0.4625, 0.4499, 0.4749], ["O", 0.2776, 0.4359, 0.7066], ["O", 0.9413, 0.9636, 0.7356], ["Ga", 0.0958, 0.2903, 0.8474], ["O", 0.7499, 0.1462, 0.2673], ["O", 0.4869, 0.8903, 0.5862], ["O", 0.0096, 0.6325, 0.6493], ["O", 0.4073, 0.3826, 0.5714], ["Ta", 0.5791, 0.772, 0.811], ["O", 0.7107, 0.1203, 0.6446], ["O", 0.3961, 0.6294, 0.5355], ["O", 0.7867, 0.422, 0.6973], ["O", 0.3061, 0.9484, 0.784], ["O", 0.9215, 0.4761, 0.7929], ["O", 0.9431, 0.7072, 0.744], ["O", 0.4828, 0.6484, 0.6468], ["O", 0.9938, 0.3628, 0.8839], ["O", 0.3883, 0.9688, 0.488], ["O", 0.8246, 0.8763, 0.4391], ["Ga", 0.1776, 0.4969, 0.7367], ["H", 0.1631, 0.772, 0.2336], ["H", 0.6577, 0.7369, 0.2271], ["H", 0.1399, 0.9572, 0.2295], ["H", 0.1861, 0.6647, 0.1994], ["H", 0.8321, 0.4525, 0.8043], ["H", 0.9842, 0.3609, 0.9218], ["H", 0.4715, 0.6844, 0.8997], ["H", 0.3086, 0.3696, 0.8825]]}, "definitions": "The barrier for holes is the channel's valence edge less the insulator's, and that for electrons is the insulator's conduction edge less the channel's. By our own rule, the glass's valence edge passes over one filled level for every 20 anions, which in oxides usually puts it 0.2 to 0.7 eV under the highest, and with nitrogen can put it further. Its conduction edge passes over up to as many empty levels that are spread over fewer than ten atoms.", "run_times": ["r²SCAN and HSE06 on the channel in our DFT code, 2 runs (3 to 12 atoms): 10 to 58 s each on 16 vCPUs (AMD EPYC).", "melt, quench and vibrations of the glass with PET-MAD, 6 runs (110 atoms): 1,133 to 1,298 s each on 4 vCPUs (Intel Xeon).", "r²SCAN relaxation of the glass in our DFT code, 6 runs (110 atoms): 248 to 396 s each on 16 vCPUs (AMD EPYC, Intel Xeon).", "levels of the glass in our DFT code, once with HSE06 and twice with dielectric-dependent PBE0, 6 runs (110 atoms): 344 to 570 s each on 16 vCPUs (AMD EPYC).", "melt and quench of the film with PET-MAD, 16 runs (140 atoms): 1,173 to 3,253 s each on 4 vCPUs (AMD EPYC, Intel Xeon).", "relaxation of the sheet on the film with PET-MAD and D3, 16 runs (176 atoms): 311 to 1,115 s each on 4 vCPUs (AMD EPYC, Intel Xeon).", "r²SCAN+rVV10 relaxation of the stack in our DFT code, 16 runs (176 atoms): 82 to 268 s each on 16 vCPUs (AMD EPYC, Intel Xeon)."]}